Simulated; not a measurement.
{"subject": "A step of wet etching: the Si–N bond of SiF₃–NHSiH₃, attacked in water by NH₃, with 3 further water molecules", "context": "The cluster is a free molecule that stands for one site of silicon nitride, with no lattice to hold it. The etchant is met in ammonia and the SC-1 clean. Clusters and etchants are crossed systematically, so this needn't be a workable etch, and one step's rate isn't a film's etch rate.", "cluster_smiles": "F[Si:1](F)(F)[NH:2][SiH3]", "etchant_smiles": "[NH3:3]", "numbered_atoms": "1 is the centre, 2 leaves it, and 3 or an atom like it attacks. Protons on N, O, S and halogens are free to move, so the names are of the starting forms.", "total_charge": 0, "method": {"search": "A learned potential (OrbMol-v2), with a correction for the solvent that we fitted to DFT, searched at random for the complexes, intermediates and saddles, with protons passing directly or by way of the other molecules. It kept only paths on which the named etchant breaks the named bond, though a water may bind the centre too, and which leave the cluster's other bonds whole. So an attack by another of the molecules, on another bond or on a capping group may be faster. Most of that search ran on a quicker network that we taught to copy the potential, which then refined the lowest. All structures are closed shells, so no path by way of radicals, or of the solid's own electrons and holes, was searched.", "structures_and_vibrations": "B3LYP-D4 in PySCF, in a C-PCM continuum of water with SMD's radii (but at least 2 Å for metals), then converged the lowest candidates, followed each saddle downhill to both its ends by relaxations in short steps, and gave the vibrations, by differences of its forces. Its basis is def2-SVP on H to F, and def2-TZVP on heavier atoms without the main groups' f functions, with diffuse functions on N, chalcogens and halogens. Every structure, vibration and energy here is from DFT or beyond. ", "energies": "Final energies are single points by PySCF, in the def2-TZVPD basis with density fitting, in SMD's continuum of water at 25 °C, with SMD18's radii for Br and I and at least 2 Å for each metal. Elements past Kr have def2's scalar-relativistic core potentials, and there is no other relativity, no spin–orbit coupling and no counterpoise correction. The second continuum is C-PCM, with 1.2 times the van der Waals radii (1.32 Å for H, and at least 2.4 Å for metals) and no surface tensions. The values in a vacuum are on the same structures. There most ions with two or more negative charges don't bind their last electrons, which only the basis holds in. CCSD(T) is a composite estimate of its basis limit in a vacuum, with ωB97M-V's solvation energy added: Hartree–Fock in quadruple zeta, MP2's correlation extrapolated from triple and quadruple zeta (both by PySCF), and Psi4's DLPNO-CCSD(T) less its local MP2 in triple zeta, with its normal cut-offs, but for a tight one on pairs and looser ones on triples. The bases are jun-cc-pV(n+d)Z for H, B to F and Al to Cl, cc-pwCVnZ for the d block, and aug-cc-pwCVnZ less its highest diffuse shell for the heavier p block, with core potentials from Cu on. The d block's outer cores and the heavier p block's d shells are correlated, and other cores are frozen. On 14 small reactions of ours, the local approximation was 0.014 eV (0.6% of their mean size) from canonical CCSD(T) on average, and at most 0.04 eV (3%), and bound every complex a little too weakly.", "charges_and_bond_orders": "Charges, Wiberg's bond orders (both in intrinsic atomic orbitals) and frontier levels are ωB97M-V's in SMD. Atoms are numbered by their lines in that point's own structure, and angles are in degrees.", "free_energies": "A free energy adds to each method's energy the zero-point and thermal terms of a rigid rotor and harmonic oscillator, with Grimme's free-rotor entropy for soft modes, at 1 mol/L. Each state is the lowest arrangement that was found for it, with no symmetry number or entropy of conformers, so values are for one bond. Changes of conformer and of hydrogen bonds, the moves of protons away from an intermediate's centre or within the reactants' and products' complexes, and a metal's uptake of water are all taken to be fast.", "barriers_and_rates": "The barrier is the largest rise in free energy along the path, from the separate reactants, their complex, or any intermediate that is reached before that rise's top. B3LYP-D4, with estimated thermal terms, judges which minima off the path are so reached. But where such a minimum seemed deep enough to raise the barrier, and its way in lay within about 30 kJ/mol of that top, ωB97M-V at 25 °C settles it for all methods. Every method's barrier is along the path that is lowest by ωB97M-V, which needn't be its own lowest. Rates are Eyring's, with no tunnelling or recrossing. The continuum is that of pure water at 25 °C at every temperature, which is a rough stand-in for a hot or concentrated bath, and its own entropy is counted in the energy. Bringing molecules together costs a gas's entropy here, so a barrier from the separate reactants probably grows too fast with temperature, by roughly 15 kJ/mol in 100 K, and these rates give no reliable activation energy."}, "known_errors": "These calculations missed their check against measurements, in every method. On 31 measured rates of molecules in water, ωB97M-V's barriers are 13 kJ/mol (17%) off on average, which is over a hundredfold in rate. It orders 49 of 53 clearly different pairs of molecules' rates rightly, but its differences are about as far off as the measured ones are large. Against 19 etch rates of Si, Ge and their compounds, each taken as one site's barrier, it's 27 kJ/mol (30%) off, and orders only 16 of 21 clear pairs rightly, so it doesn't predict selectivities. Its 22 activation energies are 30 kJ/mol (51%) too low on average. No molecule tested an oxidation, fluoride's attack on Si, or any bond of Si or Ge but Si–O, and nothing tested HfO₂, ZrO₂, a low-k film or any III–V compound but AlN. For Si–N bonds, ωB97M-V's barriers are 38 kJ/mol (40%) too low on average against six etch rates of silicon nitride, and they wrongly make it faster than silica in dilute HF. In our own tests, three new searches in place of the one, with an earlier and less thorough way of following them up, moved 102 barriers by 4 kJ/mol (6%) on average, 13 of them by over 10, and by at most 26. Converging and vibrating the structures again in a triple-zeta basis on every atom moved 21 smaller cases' barriers by 1.2 kJ/mol (1.4%) on average, and by at most 4. The forces leave out the grid's response. Adding it, on a finer grid, moved 34 structures' free energies by 0.3 kJ/mol on average (0.4% of a typical barrier), and by at most 3.", "separate_reactants": {"about": "The zero of every level is the cluster alone at 1 mol/L, and the etchant together with its waters at 1 mol/L, each in the continuum.", "cluster": {"centre": "Si2", "centre's_charge": 2.09, "centre's_neighbours": [{"atoms": "Si2–N5", "group": "NH(Si), which leaves", "length_ang": 1.665, "bond_order": 0.86, "charge": -1.22, "hydrogen_bonds_accepted": 0}, {"atoms": "Si2–F1", "group": "F", "length_ang": 1.595, "bond_order": 0.65, "charge": -0.57, "hydrogen_bonds_accepted": 0, "angle_from_the_leaving_atom": 115}, {"atoms": "Si2–F3", "group": "F", "length_ang": 1.59, "bond_order": 0.65, "charge": -0.57, "hydrogen_bonds_accepted": 0, "angle_from_the_leaving_atom": 111}, {"atoms": "Si2–F4", "group": "F", "length_ang": 1.592, "bond_order": 0.65, "charge": -0.57, "hydrogen_bonds_accepted": 0, "angle_from_the_leaving_atom": 113}], "highest_filled_eV": -10.574, "lowest_empty_eV": 0.729, "imaginary_modes_counted_as_real_per_cm": ["52i"]}, "etchant_with_its_waters": {"molecules": "NH₃ + 3 H₂O", "highest_filled_eV": -10.594, "imaginary_modes_counted_as_real_per_cm": ["14i"]}}, "mechanism": "associative: the centre takes a new group, and the bond breaks afterwards", "lowest_path_found": [{"point": "held point 1", "what": "No lower saddle was found for this part, in which Si2–O10 forms and H22 moves from O10 to N7. In its place this is the structure relaxed with Si2–O10 held apart, from which DFT falls to the bonded side when it's let go.", "force_left_on_that_bond_eV_per_ang": 0.03, "free_energy_at_25_C_kJ_per_mol": {"ωB97M-V": 28.2, "PBE0-D3(BJ)": 30.0, "r²SCAN-D4": 25.7, "LC-ωPBE-D3(BJ)": 30.9, "CCSD(T)": 31.1, "ωB97M-V in C-PCM": 28.8}, "energy_without_thermal_terms_by_ωB97M-V_kJ_per_mol": -24.1, "centre": "Si2", "centre's_charge": 2.07, "centre's_neighbours": [{"atoms": "Si2–N5", "group": "NH(Si), which leaves", "length_ang": 1.663, "bond_order": 0.87, "charge": -1.21, "hydrogen_bonds_accepted": 0}, {"atoms": "Si2–F1", "group": "F", "length_ang": 1.592, "bond_order": 0.65, "charge": -0.57, "hydrogen_bonds_accepted": 0, "angle_from_the_leaving_atom": 114}, {"atoms": "Si2–F3", "group": "F", "length_ang": 1.596, "bond_order": 0.65, "charge": -0.57, "hydrogen_bonds_accepted": 0, "angle_from_the_leaving_atom": 117}, {"atoms": "Si2–F4", "group": "F", "length_ang": 1.595, "bond_order": 0.65, "charge": -0.57, "hydrogen_bonds_accepted": 0, "angle_from_the_leaving_atom": 110}, {"atoms": "Si2–O10", "group": "OH₂", "length_ang": 3.369, "bond_order": 0, "charge": -0.79, "hydrogen_bonds_accepted": 1, "angle_from_the_leaving_atom": 75}]}, {"point": "intermediate 1", "what": "an adduct", "molecules": "Si₂H₅NOF₃⁻ + NH₄⁺ + 2 H₂O", "free_energy_at_25_C_kJ_per_mol": {"ωB97M-V": -35.2, "PBE0-D3(BJ)": -34.4, "r²SCAN-D4": -39.6, "LC-ωPBE-D3(BJ)": -38.6, "CCSD(T)": -24.9, "ωB97M-V in C-PCM": -32.7}, "energy_without_thermal_terms_by_ωB97M-V_kJ_per_mol": -113.1, "centre": "Si2", "centre's_charge": 1.96, "centre's_neighbours": [{"atoms": "Si2–N5", "group": "NH(Si), which leaves", "length_ang": 1.74, "bond_order": 0.72, "charge": -1.18, "hydrogen_bonds_accepted": 1}, {"atoms": "Si2–F1", "group": "F", "length_ang": 1.713, "bond_order": 0.5, "charge": -0.66, "hydrogen_bonds_accepted": 0, "angle_from_the_leaving_atom": 92}, {"atoms": "Si2–F3", "group": "F", "length_ang": 1.715, "bond_order": 0.47, "charge": -0.65, "hydrogen_bonds_accepted": 0, "angle_from_the_leaving_atom": 90}, {"atoms": "Si2–F4", "group": "F", "length_ang": 1.646, "bond_order": 0.59, "charge": -0.61, "hydrogen_bonds_accepted": 0, "angle_from_the_leaving_atom": 120}, {"atoms": "Si2–O9", "group": "OH", "length_ang": 1.682, "bond_order": 0.68, "charge": -0.89, "hydrogen_bonds_accepted": 1, "angle_from_the_leaving_atom": 124}]}, {"point": "saddle 1", "what": "Between the two ends of its descents, H17 moves from N7 to N5.", "unstable_mode_per_cm": "778i", "that_mode_mostly_changes": ["N7–H17", "N5–H17"], "free_energy_at_25_C_kJ_per_mol": {"ωB97M-V": 2.2, "PBE0-D3(BJ)": -0.9, "r²SCAN-D4": -7.9, "LC-ωPBE-D3(BJ)": -4.1, "CCSD(T)": 11.8, "ωB97M-V in C-PCM": 4.9}, "energy_without_thermal_terms_by_ωB97M-V_kJ_per_mol": -58.3, "centre": "Si2", "centre's_charge": 1.98, "centre's_neighbours": [{"atoms": "Si2–N5", "group": "NH₂(Si), which leaves", "length_ang": 1.804, "bond_order": 0.59, "charge": -1.05, "hydrogen_bonds_accepted": 0}, {"atoms": "Si2–F1", "group": "F", "length_ang": 1.686, "bond_order": 0.52, "charge": -0.65, "hydrogen_bonds_accepted": 0, "angle_from_the_leaving_atom": 90}, {"atoms": "Si2–F3", "group": "F", "length_ang": 1.638, "bond_order": 0.61, "charge": -0.59, "hydrogen_bonds_accepted": 0, "angle_from_the_leaving_atom": 117}, {"atoms": "Si2–F4", "group": "F", "length_ang": 1.711, "bond_order": 0.49, "charge": -0.64, "hydrogen_bonds_accepted": 0, "angle_from_the_leaving_atom": 89}, {"atoms": "Si2–O9", "group": "OH", "length_ang": 1.666, "bond_order": 0.72, "charge": -0.89, "hydrogen_bonds_accepted": 1, "angle_from_the_leaving_atom": 121}], "other_changing_bonds": [{"atoms": "N5–H17", "length_ang": 1.218, "bond_order": 0.51}, {"atoms": "N7–H17", "length_ang": 1.411, "bond_order": 0.34}]}, {"point": "intermediate 2", "what": "an adduct", "molecules": "Si₂H₆NOF₃ + NH₃ + 2 H₂O", "free_energy_at_25_C_kJ_per_mol": {"ωB97M-V": -16.0, "PBE0-D3(BJ)": -16.3, "r²SCAN-D4": -23.2, "LC-ωPBE-D3(BJ)": -18.2, "CCSD(T)": -8.7, "ωB97M-V in C-PCM": -17.1}, "energy_without_thermal_terms_by_ωB97M-V_kJ_per_mol": -86.2, "centre": "Si2", "centre's_charge": 2.0, "centre's_neighbours": [{"atoms": "Si2–N5", "group": "NH₂(Si), which leaves", "length_ang": 1.962, "bond_order": 0.44, "charge": -0.95, "hydrogen_bonds_accepted": 0}, {"atoms": "Si2–F1", "group": "F", "length_ang": 1.677, "bond_order": 0.55, "charge": -0.63, "hydrogen_bonds_accepted": 0, "angle_from_the_leaving_atom": 176}, {"atoms": "Si2–F3", "group": "F", "length_ang": 1.635, "bond_order": 0.59, "charge": -0.6, "hydrogen_bonds_accepted": 0, "angle_from_the_leaving_atom": 87}, {"atoms": "Si2–F4", "group": "F", "length_ang": 1.636, "bond_order": 0.59, "charge": -0.6, "hydrogen_bonds_accepted": 0, "angle_from_the_leaving_atom": 87}, {"atoms": "Si2–O8", "group": "OH", "length_ang": 1.635, "bond_order": 0.76, "charge": -0.92, "hydrogen_bonds_accepted": 1, "angle_from_the_leaving_atom": 88}]}, {"point": "saddle 2", "what": "Between the two ends of its descents, Si2–N7 forms.", "unstable_mode_per_cm": "128i", "that_mode_mostly_changes": ["Si2–N7"], "free_energy_at_25_C_kJ_per_mol": {"ωB97M-V": 13.7, "PBE0-D3(BJ)": 20.2, "r²SCAN-D4": 13.5, "LC-ωPBE-D3(BJ)": 14.7, "CCSD(T)": 24.1, "ωB97M-V in C-PCM": 13.8}, "energy_without_thermal_terms_by_ωB97M-V_kJ_per_mol": -57.2, "centre": "Si2", "centre's_charge": 1.98, "centre's_neighbours": [{"atoms": "Si2–N5", "group": "NH₂(Si), which leaves", "length_ang": 1.884, "bond_order": 0.5, "charge": -0.96, "hydrogen_bonds_accepted": 0}, {"atoms": "Si2–F1", "group": "F", "length_ang": 1.683, "bond_order": 0.52, "charge": -0.62, "hydrogen_bonds_accepted": 0, "angle_from_the_leaving_atom": 86}, {"atoms": "Si2–F3", "group": "F", "length_ang": 1.666, "bond_order": 0.54, "charge": -0.63, "hydrogen_bonds_accepted": 0, "angle_from_the_leaving_atom": 87}, {"atoms": "Si2–F4", "group": "F", "length_ang": 1.648, "bond_order": 0.6, "charge": -0.6, "hydrogen_bonds_accepted": 0, "angle_from_the_leaving_atom": 144}, {"atoms": "Si2–N7", "group": "NH₃", "length_ang": 2.94, "bond_order": 0.07, "charge": -0.86, "hydrogen_bonds_accepted": 1, "angle_from_the_leaving_atom": 71}, {"atoms": "Si2–O9", "group": "OH", "length_ang": 1.662, "bond_order": 0.69, "charge": -0.89, "hydrogen_bonds_accepted": 1, "angle_from_the_leaving_atom": 106}]}, {"point": "intermediate 3", "what": "an adduct", "molecules": "Si₂H₉N₂OF₃ + 2 H₂O", "free_energy_at_25_C_kJ_per_mol": {"ωB97M-V": -38.8, "PBE0-D3(BJ)": -32.6, "r²SCAN-D4": -40.4, "LC-ωPBE-D3(BJ)": -43.0, "CCSD(T)": -28.9, "ωB97M-V in C-PCM": -36.4}, "energy_without_thermal_terms_by_ωB97M-V_kJ_per_mol": -122.0, "centre": "Si2", "centre's_charge": 1.92, "centre's_neighbours": [{"atoms": "Si2–N5", "group": "NH₂(Si), which leaves", "length_ang": 1.942, "bond_order": 0.46, "charge": -0.94, "hydrogen_bonds_accepted": 0}, {"atoms": "Si2–F1", "group": "F", "length_ang": 1.687, "bond_order": 0.51, "charge": -0.65, "hydrogen_bonds_accepted": 0, "angle_from_the_leaving_atom": 90}, {"atoms": "Si2–F3", "group": "F", "length_ang": 1.708, "bond_order": 0.49, "charge": -0.64, "hydrogen_bonds_accepted": 0, "angle_from_the_leaving_atom": 91}, {"atoms": "Si2–F4", "group": "F", "length_ang": 1.703, "bond_order": 0.51, "charge": -0.65, "hydrogen_bonds_accepted": 0, "angle_from_the_leaving_atom": 88}, {"atoms": "Si2–N7", "group": "NH₃", "length_ang": 1.938, "bond_order": 0.45, "charge": -0.76, "hydrogen_bonds_accepted": 0, "angle_from_the_leaving_atom": 175}, {"atoms": "Si2–O9", "group": "OH", "length_ang": 1.734, "bond_order": 0.58, "charge": -0.9, "hydrogen_bonds_accepted": 1, "angle_from_the_leaving_atom": 93}], "imaginary_modes_counted_as_real_per_cm": ["42i"]}, {"point": "saddle 3", "what": "Between the two ends of its descents, Si2–N5 breaks.", "unstable_mode_per_cm": "64i", "that_mode_mostly_changes": ["Si2–N5"], "free_energy_at_25_C_kJ_per_mol": {"ωB97M-V": -7.6, "PBE0-D3(BJ)": -2.3, "r²SCAN-D4": -9.4, "LC-ωPBE-D3(BJ)": -6.5, "CCSD(T)": 0.8, "ωB97M-V in C-PCM": -6.4}, "energy_without_thermal_terms_by_ωB97M-V_kJ_per_mol": -81.4, "centre": "Si2", "centre's_charge": 2.0, "centre's_neighbours": [{"atoms": "Si2–N5", "group": "NH₂(Si), which leaves", "length_ang": 3.116, "bond_order": 0.05, "charge": -1.02, "hydrogen_bonds_accepted": 0}, {"atoms": "Si2–F1", "group": "F", "length_ang": 1.671, "bond_order": 0.56, "charge": -0.62, "hydrogen_bonds_accepted": 0, "angle_from_the_leaving_atom": 85}, {"atoms": "Si2–F3", "group": "F", "length_ang": 1.633, "bond_order": 0.59, "charge": -0.61, "hydrogen_bonds_accepted": 0, "angle_from_the_leaving_atom": 173}, {"atoms": "Si2–F4", "group": "F", "length_ang": 1.642, "bond_order": 0.58, "charge": -0.6, "hydrogen_bonds_accepted": 0, "angle_from_the_leaving_atom": 67}, {"atoms": "Si2–N7", "group": "NH₃", "length_ang": 1.918, "bond_order": 0.47, "charge": -0.78, "hydrogen_bonds_accepted": 0, "angle_from_the_leaving_atom": 88}, {"atoms": "Si2–O9", "group": "OH", "length_ang": 1.671, "bond_order": 0.69, "charge": -0.88, "hydrogen_bonds_accepted": 1, "angle_from_the_leaving_atom": 76}]}, {"point": "the products' complex", "molecules": "SiH₅NO₂F₃⁻ + SiH₆N⁺ + H₂O", "free_energy_at_25_C_kJ_per_mol": {"ωB97M-V": -31.7, "PBE0-D3(BJ)": -24.6, "r²SCAN-D4": -37.1, "LC-ωPBE-D3(BJ)": -34.1, "CCSD(T)": -18.8, "ωB97M-V in C-PCM": -28.4}, "energy_without_thermal_terms_by_ωB97M-V_kJ_per_mol": -118.5, "centre": "Si2", "centre's_charge": 1.92, "centre's_neighbours": [{"atoms": "Si2–N5", "group": "NH₃(Si), which leaves", "length_ang": 3.652, "bond_order": 0, "charge": -0.8, "hydrogen_bonds_accepted": 0}, {"atoms": "Si2–F1", "group": "F", "length_ang": 1.714, "bond_order": 0.5, "charge": -0.66, "hydrogen_bonds_accepted": 0}, {"atoms": "Si2–F3", "group": "F", "length_ang": 1.717, "bond_order": 0.49, "charge": -0.66, "hydrogen_bonds_accepted": 0}, {"atoms": "Si2–F4", "group": "F", "length_ang": 1.711, "bond_order": 0.5, "charge": -0.63, "hydrogen_bonds_accepted": 0}, {"atoms": "Si2–N7", "group": "NH₃", "length_ang": 1.982, "bond_order": 0.41, "charge": -0.76, "hydrogen_bonds_accepted": 0}, {"atoms": "Si2–O8", "group": "OH", "length_ang": 1.757, "bond_order": 0.55, "charge": -0.91, "hydrogen_bonds_accepted": 1}, {"atoms": "Si2–O9", "group": "OH", "length_ang": 1.752, "bond_order": 0.56, "charge": -0.91, "hydrogen_bonds_accepted": 1}], "imaginary_modes_counted_as_real_per_cm": ["48i"]}], "barrier": {"at_25_C_kJ_per_mol": {"ωB97M-V": 48.9, "PBE0-D3(BJ)": 54.6, "r²SCAN-D4": 53.1, "LC-ωPBE-D3(BJ)": 53.3, "CCSD(T)": 49.0, "ωB97M-V in C-PCM": 46.6}, "range_over_the_methods_kJ_per_mol": 8.0, "that_range_as_percent_of_ωB97M-V's_barrier": 16, "by_ωB97M-V_it_runs": "from intermediate 1 to saddle 2", "its_parts_by_ωB97M-V_kJ_per_mol": {"energy_in_a_vacuum": 4.5, "the_continuum": 51.3, "zero_point_energy": -5.9, "thermal_enthalpy": 0.3, "minus_T_times_entropy": -1.5}, "the_same_rise_by_the_structures'_B3LYP-D4_kJ_per_mol": 56.3}, "rates": [{"celsius": 25, "barrier_by_ωB97M-V_kJ_per_mol": 48.9, "log10_of_the_rate_per_second_with_1_mol_per_L_of_etchant": {"ωB97M-V": 4.2, "PBE0-D3(BJ)": 3.2, "r²SCAN-D4": 3.5, "LC-ωPBE-D3(BJ)": 3.5, "CCSD(T)": 4.2, "ωB97M-V in C-PCM": 4.6}}, {"celsius": 80, "barrier_by_ωB97M-V_kJ_per_mol": 48.6, "log10_of_the_rate_per_second_with_1_mol_per_L_of_etchant": {"ωB97M-V": 5.7, "PBE0-D3(BJ)": 4.8, "r²SCAN-D4": 5.1, "LC-ωPBE-D3(BJ)": 5.0, "CCSD(T)": 5.7, "ωB97M-V in C-PCM": 6.0}}], "no_reactants'_complex": "By ωB97M-V at 25 °C, the lowest that was found lies above both the separate reactants and a saddle or held point that leads on from it, so it's left out, and the path starts from the separate reactants.", "other_minima": [{"point": "intermediate 4", "what": "an adduct", "molecules": "Si₂H₇NO₂F₃⁻ + NH₄⁺ + H₂O", "free_energy_at_25_C_kJ_per_mol": {"ωB97M-V": -39.0, "PBE0-D3(BJ)": -31.1, "r²SCAN-D4": -43.7, "LC-ωPBE-D3(BJ)": -41.6, "CCSD(T)": -24.1, "ωB97M-V in C-PCM": -37.4}, "energy_without_thermal_terms_by_ωB97M-V_kJ_per_mol": -124.5, "centre": "Si2", "centre's_charge": 1.92, "centre's_neighbours": [{"atoms": "Si2–N5", "group": "NH₂(Si), which leaves", "length_ang": 2.021, "bond_order": 0.39, "charge": -0.93, "hydrogen_bonds_accepted": 0}, {"atoms": "Si2–F1", "group": "F", "length_ang": 1.702, "bond_order": 0.48, "charge": -0.64, "hydrogen_bonds_accepted": 0, "angle_from_the_leaving_atom": 88}, {"atoms": "Si2–F3", "group": "F", "length_ang": 1.71, "bond_order": 0.5, "charge": -0.65, "hydrogen_bonds_accepted": 0, "angle_from_the_leaving_atom": 87}, {"atoms": "Si2–F4", "group": "F", "length_ang": 1.714, "bond_order": 0.5, "charge": -0.66, "hydrogen_bonds_accepted": 0, "angle_from_the_leaving_atom": 84}, {"atoms": "Si2–O8", "group": "OH", "length_ang": 1.742, "bond_order": 0.59, "charge": -0.89, "hydrogen_bonds_accepted": 1, "angle_from_the_leaving_atom": 177}, {"atoms": "Si2–O9", "group": "OH", "length_ang": 1.762, "bond_order": 0.55, "charge": -0.91, "hydrogen_bonds_accepted": 1, "angle_from_the_leaving_atom": 86}]}], "ways_into_side_wells": [{"from": "intermediate 2", "to": "intermediate 4", "point": "saddle 4", "what": "Between the two ends of its descents, Si2–O9 forms and H17 moves from O9 to N7.", "unstable_mode_per_cm": "72i", "that_mode_mostly_changes": ["Si2–O9"], "free_energy_at_25_C_kJ_per_mol": {"ωB97M-V": 16.9, "PBE0-D3(BJ)": 21.9, "r²SCAN-D4": 14.0, "LC-ωPBE-D3(BJ)": 16.4, "CCSD(T)": 26.8, "ωB97M-V in C-PCM": 18.5}, "energy_without_thermal_terms_by_ωB97M-V_kJ_per_mol": -53.4, "centre": "Si2", "centre's_charge": 1.99, "centre's_neighbours": [{"atoms": "Si2–N5", "group": "NH₂(Si), which leaves", "length_ang": 1.891, "bond_order": 0.5, "charge": -0.94, "hydrogen_bonds_accepted": 0}, {"atoms": "Si2–F1", "group": "F", "length_ang": 1.67, "bond_order": 0.53, "charge": -0.63, "hydrogen_bonds_accepted": 0, "angle_from_the_leaving_atom": 86}, {"atoms": "Si2–F3", "group": "F", "length_ang": 1.642, "bond_order": 0.6, "charge": -0.59, "hydrogen_bonds_accepted": 0, "angle_from_the_leaving_atom": 140}, {"atoms": "Si2–F4", "group": "F", "length_ang": 1.679, "bond_order": 0.53, "charge": -0.64, "hydrogen_bonds_accepted": 0, "angle_from_the_leaving_atom": 86}, {"atoms": "Si2–O8", "group": "OH", "length_ang": 1.653, "bond_order": 0.71, "charge": -0.92, "hydrogen_bonds_accepted": 0, "angle_from_the_leaving_atom": 107}, {"atoms": "Si2–O9", "group": "OH₂", "length_ang": 3.098, "bond_order": 0.05, "charge": -0.79, "hydrogen_bonds_accepted": 1, "angle_from_the_leaving_atom": 69}]}], "net_reaction": {"about": "That bond's reaction with the neutral reagent, between separate molecules in the continuum with no explicit water, each at 1 mol/L but for water, which is pure. Against eight measured equilibria, ωB97M-V's net reactions are 28 kJ/mol (109%) too favourable for the four in which HF replaces a borate's OH, and 6 (47%) off on average for the rest.", "smiles": "F[Si](F)(F)N[SiH3] + N >> N[SiH3] + N[Si](F)(F)F", "free_energy_at_25_C_kJ_per_mol": {"ωB97M-V": 0.7, "PBE0-D3(BJ)": 0.8, "r²SCAN-D4": 0.3, "LC-ωPBE-D3(BJ)": 0.6, "CCSD(T)": 2.5, "ωB97M-V in C-PCM": 1.6}, "energy_without_thermal_terms_by_ωB97M-V_kJ_per_mol": 8.7}, "other_saddles_or_held_points": {"about": "These are the structures' own B3LYP-D4 energies, with no thermal terms, above the separate reactants. None is on the paths above.", "list": [{"between": ["intermediate 3", "intermediate 1"], "is_a_saddle": true, "energy_kJ_per_mol": -41.8, "changing_bonds_ang": ["Si–N 2.92", "N–H 2.04"]}, {"between": ["the reactants' complex", "an adduct"], "is_a_saddle": true, "energy_kJ_per_mol": -26.7, "changing_bonds_ang": ["Si–O 3.13"]}]}, "starts_in_the_search": 8739, "series": ["Si–NHSiH₃, with NH₂ or F on the centre, in which what changes is the number of F groups on the centre", "Si–NHSiH₃, with OH or F on the centre, in which what changes is the number of F groups on the centre", "SiF–NHSiH₃, with F or NHSiH₃ on the centre, in which what changes is the number of NHSiH₃ groups on the centre", "SiF₃ bound to N, in which what changes is the group that leaves", "SiF₃ bound to SiH₃ through a bridge, in which what changes is the bridge", "SiF₃–NHSiH₃ with each etchant"], "structures_ang": {"the separate cluster": ["F -2.493 -0.786 0.443", "Si -0.960 -1.150 0.191", "F -0.866 -1.523 -1.352", "F -0.737 -2.488 1.025", "N 0.131 0.044 0.590", "Si 0.981 1.204 -0.412", "H 0.312 0.137 1.595", "H 0.671 2.580 0.040", "H 0.517 0.998 -1.800", "H 2.444 0.985 -0.320"], "held point 1": ["F 1.575 2.243 -0.712", "Si 0.020 2.173 -1.044", "F -0.053 1.796 -2.593", "F -0.522 3.673 -0.986", "N -0.843 1.205 -0.004", "Si -2.455 1.374 0.653", "N 2.406 -0.482 1.046", "O -0.895 -2.326 -1.061", "O -0.996 -1.439 1.543", "O 1.358 -0.894 -1.436", "H 2.059 -1.236 -2.009", "H -3.303 0.227 0.258", "H -3.017 2.624 0.092", "H -2.417 1.465 2.131", "H 1.842 0.219 1.533", "H 3.365 -0.129 1.034", "H 2.408 -1.317 1.636", "H -0.040 -1.864 -1.269", "H -0.715 -3.269 -1.191", "H -0.188 -1.750 1.976", "H -0.975 -1.854 0.647", "H 1.786 -0.764 -0.528", "H -0.400 0.325 0.283"], "intermediate 1": ["F -2.994 1.046 -0.026", "Si -1.909 -0.259 0.202", "F -0.833 -1.567 0.470", "F -3.184 -1.274 0.431", "N -1.248 -0.049 -1.394", "Si -0.288 -1.224 -2.246", "N 1.249 -0.369 2.364", "O 0.770 2.033 -0.981", "O -1.285 0.462 1.587", "O 2.745 0.503 0.158", "H 0.042 1.376 -1.082", "H -0.177 -0.747 -3.650", "H 1.081 -1.332 -1.687", "H -0.888 -2.582 -2.272", "H 1.595 0.052 3.232", "H 1.866 -0.090 1.561", "H 0.274 -0.041 2.164", "H 1.251 -1.389 2.462", "H -1.782 0.580 -1.995", "H -1.656 1.331 1.797", "H 0.428 2.691 -0.356", "H 2.066 1.080 -0.276", "H 2.875 -0.230 -0.463"], "saddle 1": ["F -1.783 -1.287 0.020", "Si -1.436 0.144 0.841", "F -2.838 0.791 0.293", "F -1.097 1.627 1.624", "N 0.025 0.392 -0.189", "Si 1.436 1.273 0.473", "N -0.793 1.682 -2.330", "O 0.882 -2.549 1.972", "O -1.332 -0.702 2.272", "O 1.251 -2.219 -0.834", "H 0.340 -0.517 -0.571", "H 1.204 2.724 0.327", "H 1.674 0.899 1.882", "H 2.592 0.864 -0.356", "H -0.040 1.813 -3.012", "H -1.158 2.609 -2.093", "H -0.349 0.991 -1.182", "H 0.107 -1.978 2.141", "H 1.036 -2.468 1.008", "H -1.138 -0.155 3.048", "H -1.544 1.168 -2.798", "H 0.797 -2.888 -1.370", "H 2.163 -2.213 -1.164"], "intermediate 2": ["F 2.795 0.547 0.122", "Si 1.234 0.963 -0.324", "F 1.559 0.639 -1.893", "F 1.484 2.514 0.136", "N -0.540 1.547 -0.926", "Si -1.780 1.831 0.354", "N 1.852 -1.618 2.340", "O 0.493 -0.118 0.654", "O -1.728 -0.571 -2.526", "O -1.133 -2.116 -0.336", "H -0.423 2.389 -1.502", "H -2.753 2.806 -0.187", "H -2.440 0.543 0.633", "H -1.114 2.383 1.549", "H 2.400 -2.333 1.854", "H -1.181 -0.832 -3.282", "H -1.531 -1.238 -1.823", "H 2.512 -1.080 2.907", "H -0.546 -2.866 -0.517", "H 1.067 -0.686 1.308", "H -0.547 -1.423 0.051", "H -0.915 0.828 -1.583", "H 1.236 -2.111 2.991"], "saddle 2": ["F -0.547 0.952 -2.000", "Si 0.428 1.110 -0.638", "F 1.605 0.962 0.532", "F 1.440 2.067 -1.518", "N -0.039 -0.674 -0.249", "Si -1.673 -1.283 -0.731", "N 2.205 -0.681 -2.148", "O -0.014 -1.165 2.587", "O -0.586 2.063 0.269", "O -1.042 1.360 2.908", "H 0.700 -1.188 -0.760", "H -2.665 -0.241 -0.407", "H -1.910 -2.495 0.082", "H -1.645 -1.619 -2.166", "H 0.119 -0.868 0.765", "H 1.996 -0.280 -3.065", "H 2.401 -1.672 -2.306", "H -0.379 -0.271 2.800", "H -1.401 2.355 -0.165", "H -2.000 1.353 3.058", "H 0.854 -1.191 3.015", "H -0.931 1.667 1.978", "H 3.085 -0.259 -1.843"], "intermediate 3": ["F -1.800 0.602 0.286", "Si -0.815 -0.747 0.516", "F 0.173 -2.118 0.766", "F -2.005 -1.757 -0.163", "N -0.080 -0.521 -1.267", "Si 1.396 -1.453 -1.706", "N -1.668 -1.046 2.231", "O 0.649 2.895 0.786", "O 0.393 0.275 1.226", "O 0.693 2.231 -1.868", "H 0.577 1.927 1.015", "H 2.438 -1.178 -0.699", "H 1.835 -0.960 -3.032", "H 1.050 -2.883 -1.795", "H -1.428 -1.959 2.627", "H -1.391 -0.341 2.920", "H -2.690 -1.013 2.162", "H 1.506 3.178 1.137", "H 0.689 2.593 -0.947", "H 0.117 0.488 -1.430", "H 1.192 -0.190 1.507", "H 0.002 2.724 -2.336", "H -0.829 -0.747 -1.934"], "saddle 3": ["F -1.888 2.284 0.479", "Si -1.658 0.686 0.907", "F -2.626 0.741 2.221", "F -2.615 0.202 -0.335", "N -0.107 0.445 -1.785", "Si 1.073 1.662 -2.084", "N -1.308 -1.178 1.192", "O 2.182 -0.656 1.161", "O -0.064 0.948 1.337", "O 0.800 -2.267 -0.573", "H 1.401 -0.068 1.289", "H 0.397 2.984 -2.059", "H 2.098 1.598 -1.014", "H 1.793 1.563 -3.389", "H -0.672 -1.590 0.483", "H -2.170 -1.732 1.173", "H -0.865 -1.350 2.101", "H 2.346 -1.050 2.031", "H 1.421 -1.806 0.043", "H 0.198 -0.513 -1.606", "H 0.227 1.868 1.251", "H 0.995 -3.211 -0.480", "H -0.959 0.441 -2.343"], "the products' complex": ["F 1.365 -1.049 -2.351", "Si 1.059 -0.761 -0.689", "F 2.642 -0.119 -0.514", "F 0.449 0.796 -1.050", "N -1.125 1.346 1.341", "Si -0.618 2.935 0.609", "N 1.904 -2.525 -0.374", "O 0.771 -0.570 1.034", "O -0.511 -1.529 -0.815", "O -2.786 -0.229 -0.265", "H -1.912 0.895 0.811", "H -1.261 3.965 1.453", "H -1.139 2.992 -0.766", "H 0.848 3.027 0.703", "H 2.089 -2.689 0.620", "H 1.312 -3.296 -0.693", "H 2.799 -2.611 -0.863", "H -3.070 0.212 -1.080", "H -0.347 0.616 1.294", "H -0.659 -1.870 -1.707", "H -1.418 1.430 2.322", "H -1.952 -0.722 -0.511", "H 1.560 -0.247 1.491"], "intermediate 4": ["F -0.278 0.257 -1.008", "Si -0.335 1.099 0.470", "F -0.265 1.978 1.935", "F -0.821 2.517 -0.360", "N 1.533 1.768 0.090", "Si 2.343 1.146 -1.385", "N -0.210 -2.572 -0.066", "O -1.977 0.582 0.739", "O 0.437 -0.292 1.228", "O -2.919 -1.768 -0.094", "H 1.487 2.793 0.061", "H 1.597 1.612 -2.568", "H 3.712 1.719 -1.415", "H 2.435 -0.322 -1.298", "H 0.251 -2.601 -0.980", "H -1.240 -2.452 -0.195", "H 0.129 -1.727 0.483", "H -0.015 -3.441 0.438", "H 2.096 1.547 0.918", "H 0.362 -0.285 2.192", "H -2.355 0.927 1.559", "H -2.619 -0.862 0.207", "H -3.347 -1.623 -0.950"], "saddle 4": ["F -1.945 0.199 -1.533", "Si -1.535 -0.800 -0.259", "F -2.733 -0.127 0.641", "F -0.910 -1.500 1.133", "N 0.261 -0.480 -0.755", "Si 0.934 -1.586 -2.035", "N 1.296 0.679 2.779", "O -2.017 -2.191 -1.012", "O -0.475 1.805 1.039", "O 0.651 2.345 -1.343", "H 0.371 0.503 -1.091", "H 2.312 -1.118 -2.291", "H 0.082 -1.442 -3.227", "H 0.924 -2.951 -1.480", "H 0.825 0.105 3.483", "H 1.912 0.050 2.257", "H 0.166 1.422 1.721", "H 1.903 1.327 3.288", "H 0.859 -0.543 0.078", "H -1.176 2.242 1.544", "H -1.908 -3.007 -0.503", "H 0.004 2.702 -1.970", "H 0.198 2.366 -0.463"]}, "run_times": ["search by a learned potential (OrbMol-v2) plus a model of solvation, 3 runs (13 to 23 atoms): 112 to 1,428 s each on 16 vCPUs (AMD EPYC, Intel Xeon).", "convergence of saddles, with the descents to their ends, by B3LYP-D4 in C-PCM water, in PySCF, 8 runs (23 atoms): 373 to 2,168 s each on 8 vCPUs (AMD EPYC, Intel Xeon).", "relaxation of the lowest candidates by B3LYP-D4 in C-PCM water, in PySCF, 6 runs (23 atoms): 290 to 453 s each on 8 vCPUs (AMD EPYC, Intel Xeon).", "vibrations by B3LYP-D4 in C-PCM water, in PySCF, 11 runs (23 atoms): 410 to 711 s each on 16 vCPUs (AMD EPYC, Intel Xeon).", "def2-TZVPD single points in PySCF, in four functionals in SMD water, and in ωB97M-V also in C-PCM and a vacuum, 17 runs (4 to 23 atoms): 14 to 1,049 s each on 4 vCPUs (AMD EPYC, Intel Xeon).", "search by a learned potential (OrbMol-v2) plus a model of solvation, 4 runs (4 to 10 atoms): 14 to 213 s each on 4 vCPUs (AMD EPYC).", "relaxation of the lowest candidates by B3LYP-D4 in C-PCM water, in PySCF, 5 runs (4 to 13 atoms): 19 to 163 s each on 4 vCPUs (AMD EPYC, Intel Xeon).", "vibrations by B3LYP-D4 in C-PCM water, in PySCF, 5 runs (4 to 13 atoms): 12 to 175 s each on 4 vCPUs (AMD EPYC)."]}